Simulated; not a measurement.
{"formula": "In2(HPO3)3", "space_group": "P6_3/m", "property": "lattice thermal conductivity", "of": {"temperature_K": 300}, "method": {"name": "the phonons' Boltzmann equation with three-phonon, four-phonon and isotope scattering, and wave-like tunnelling between branches, on forces from r²SCAN", "program": "The DFT code, and phono3py 4.13, with our own scripts for the force constants, the four-phonon rates and the isotopes' scattering", "known_error": "In our test of r²SCAN near 300 K on 44 crystals that are bonded in three dimensions, it lay typically 13% above single crystals' measured values and 50% above polycrystals', and one in ten was off by a factor of 2. None of those was a metal or a magnet, or held hydrogen. Our first tests had four-phonon rates from the quartic constants alone. With this record's method, on r²SCAN's or r²SCAN+rVV10's forces from the DFT code, 68 crystals' conductivities near 300 K lay a median of 12% above their measured values, and missed them by a factor of 1.3 on average. Most of those have no molecular ion."}, "notes": ["The conductivity is a mean over directions, for the perfect lattice as it is at 0 K, whether or not that survives to this temperature.", "The force constants were fitted to the forces in 44 randomly displaced supercells, with Born charges found by perturbation theory with r²SCAN.", "The strongest bonds set the cubic forces' share, which says little of a loosely held atom.", "The carriers' medians are weighted by the heat that each mode carries, and that of the free path needn't be the product of the other two. These medians follow whichever modes still carry the heat, so more scattering can raise them.", "The carriers' speed along a direction is only its part that way, and the figures that name no direction are of the mean.", "Branches are counted from the lowest at each wavevector.", "The phonons' mesh has 175 wavevectors, and a listed mode's share of the heat is that of all its equivalent wavevectors together. The modes nearest Γ also stand for the longer waves that the mesh misses, so their shares, and those of the lowest frequencies, depend on the mesh.", "Tunnelling between branches is in the conductivity, and is left out of the shares of the heat and of the medians.", "Hydrogen's zero-point motion is large, and its effect on the force constants is left out. In our test, r²SCAN gave LiH 1.5 times its measured conductivity, and NaH 3 times a pressed pellet's.", "An element's sites are numbered in the order in which the structure lists them.", "Wavevectors q are in the reciprocal axes of the conventional cell.", "The remaining notes are on the crystal's structure and ground state.", "The gap in r²SCAN is typically 20 to 30% too narrow, by our tests."], "values": {"conductivity_W_per_m_K": 2.3, "conductivity_by_axis_W_per_m_K": {"a": 1.1, "b": 1.1, "c": 4.8}, "isotopically_pure_conductivity_W_per_m_K": 2.3, "conductivity_in_100_nm_grains_W_per_m_K": 1.7, "conductivity_by_axis_within_one_100_nm_grain_W_per_m_K": {"a": 0.78, "b": 0.78, "c": 3.4}, "frequency_below_which_heat_is_carried_in_100_nm_grains_cm-1": {"50%": 41, "90%": 91}, "percent_of_heat_by_the_lowest_three_branches_in_100_nm_grains": 72, "lattice_thermal_diffusivity_mm2_per_s": 1.3, "isochoric_heat_capacity_MJ_per_m3_K": 1.8, "heat_carriers": {"median_free_path_nm": 31, "median_speed_km_per_s": 2.1, "median_lifetime_ps": 13, "percent_of_heat_capacity_that_carries_half_the_heat": 0.83}, "heat_carriers_along_the_best_direction": {"median_speed_km_per_s": 2.1, "median_lifetime_ps": 12, "percent_of_heat_capacity_that_carries_half_the_heat": 0.7}, "heat_carriers_along_the_worst_direction": {"median_speed_km_per_s": 1.2, "median_lifetime_ps": 18, "percent_of_heat_capacity_that_carries_half_the_heat": 0.23}, "frequency_below_which_heat_is_carried_cm-1": {"50%": 40, "90%": 77}, "percent_of_heat_by_frequency_cm-1": {"0 to 20": 12, "20 to 40": 37, "40 to 60": 31, "60 to 80": 11, "80 to 100": 3, "100 to 120": 1, "120 to 140": 1, "over 140": 4}, "percent_of_heat_by_branch": {"1": 23, "2": 25, "3": 32, "4": 5, "5": 1, "6": 1, "7 to 102": 13}, "modes_that_carry_the_most_heat": [{"branch": 3, "at": "q = (1/5, 0, 1/7)", "equivalent_wavevectors": 12, "frequency_cm-1": 41, "speed_km_per_s": 4.2, "lifetime_ps": 14, "percent_of_heat": 11.6}, {"branch": 3, "at": "q = (0, 0, 1/7)", "equivalent_wavevectors": 2, "frequency_cm-1": 32, "speed_km_per_s": 5.1, "lifetime_ps": 44, "percent_of_heat": 7.3}, {"branch": 2, "at": "q = (1/5, 0, 1/7)", "equivalent_wavevectors": 12, "frequency_cm-1": 23, "speed_km_per_s": 2.0, "lifetime_ps": 34, "percent_of_heat": 6.4}, {"branch": 1, "at": "q = (1/5, 0, 1/7)", "equivalent_wavevectors": 12, "frequency_cm-1": 20, "speed_km_per_s": 1.9, "lifetime_ps": 27, "percent_of_heat": 5.1}, {"branch": 2, "at": "q = (1/5, 0, 0)", "equivalent_wavevectors": 6, "frequency_cm-1": 21, "speed_km_per_s": 2.2, "lifetime_ps": 26, "percent_of_heat": 3.7}, {"branch": 3, "at": "q = (1/5, 0, 0)", "equivalent_wavevectors": 6, "frequency_cm-1": 24, "speed_km_per_s": 2.3, "lifetime_ps": 22, "percent_of_heat": 3.5}, {"branch": 3, "at": "q = (1/5, 1/5, 1/7)", "equivalent_wavevectors": 12, "frequency_cm-1": 51, "speed_km_per_s": 3.2, "lifetime_ps": 8.2, "percent_of_heat": 3.4}, {"branch": 2, "at": "q = (1/5, 0, 2/7)", "equivalent_wavevectors": 12, "frequency_cm-1": 34, "speed_km_per_s": 2.1, "lifetime_ps": 16, "percent_of_heat": 2.7}], "heat_capacity_weighted_anharmonic_linewidth_percent_of_frequency": 3.4, "cubic_forces_at_classical_thermal_displacements_percent_of_harmonic": 15, "four_phonon_percent_of_heat_carrying_phonons_scattering": 12, "tunnelling_percent_of_conductivity": 10}, "structure": {"cell": {"a": 8.318, "c": 7.731}, "sites": [["In", "4f", "1/3", "2/3", 0.0432], ["H", "6h", 0.0293, 0.1863, 0.25], ["P", "6h", 0.3483, 0.0404, 0.25], ["O", "6h", 0.1301, 0.5073, 0.25], ["O", "12i", 0.1508, 0.7292, 0.5844]], "relaxed_in": "r²SCAN", "starting_structure": "a measured one from the Crystallography Open Database"}, "ground_state": {"method": "r²SCAN", "program": "dft", "energy_above_hull_meV_per_atom": 0, "magnetic_order": "none"}, "notes_on_the_results": {"notes": ["The isotopes' scattering is by Tamura's formula, with each atom's density of modes from our own sum over 9,803 wavevectors, in place of phono3py's widths.", "The four-phonon rates are our own sum of the golden rule. Beside the quartic constants, their amplitude has the cubic ones in second order, which cancel much of the quartic term where stiff bonds swing.", "Resonances, which the three-phonon rates already count, are subtracted from the four-phonon ones, and a rate that then falls below zero is set to zero. Setting those rates to zero raises the mean linewidth by at least 10%.", "The conductivity would be 13% higher without four-phonon scattering, and 1% lower in the relaxation-time approximation.", "Our own correction for the longest sound waves, which phono3py's mesh samples poorly, gives 14% of the conductivity.", "The grains' walls are taken to scatter every phonon. The conductivity in grains includes 0.23 W/(m K) of tunnelling, which was calculated again with the walls' scattering added to the modes' widths. The values by axis within one grain include tunnelling.", "Tunnelling isn't calculated again for the mean values without four-phonon scattering and with one isotope of each element, but is held at 0.23 W/(m K).", "By the fitted force constants, the lowest optical mode at Γ is 57 cm⁻¹, with 60% of its kinetic energy on O (54% on O2) and 33% on In; and the lowest mode of the waves that double the cell, at M, is 25 cm⁻¹, moving the atoms mostly perpendicular to c, with 53% of its kinetic energy on In, 29% on O (20% on O2) and 16% on P. Under 40 cm⁻¹ the fit can be off by tens of cm⁻¹, and can hide a weak instability. A mode can be low because its atoms are heavy, so these shares needn't show which atom is held most loosely.", "A separate calculation of its harmonic spectrum, by frozen waves, found no imaginary mode at its own wavevectors."]}, "run_times": {"this_property": ["Drawing of randomly displaced supercells: 3 s on 4 vCPUs (AMD EPYC).", "r²SCAN single point, 48 runs: from 4 s (102 atoms, 2 k-points) to 35 s (102 atoms, 2×2×2 k-mesh) on 16 vCPUs, summing to 14 min.", "r²SCAN DFPT permittivity and Born charges with their ground state (34 atoms, 3×3×3 k-mesh, further k-points of its own for the field's response): 23 s on 16 vCPUs (Intel Xeon).", "phono3py and our own script, phonon Boltzmann transport with three-phonon scattering and randomly sampled four-phonon processes, after a fit of force constants to given forces (34 atoms, 175 three-phonon q-points): 24 min on 16 vCPUs (AMD EPYC).", "Together these used 10 vCPU-hours."]}}